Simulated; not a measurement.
{"formula": "Na2Ti(OH)6", "space_group": "R-3", "property": "electric field gradients and quadrupole couplings", "method": {"name": "r²SCAN+rVV10", "program": "dft", "known_error": "In our tests on 74 crystals, 83 quadrupole couplings of various elements lay typically 10% from the measured ones, and within 25% four times in five, though small ones can be far off."}, "notes": ["The gradients are for atoms at rest. Vzz is the tensor's principal value of largest size. A coupling is the size of eQVzz/h, for the isotope's tabulated quadrupole moment Q (Stone, IAEA, INDC(NDS)-0833, 2021).", "Our tests had no ²H. Where water or a CH₃, NH₃ or NH₄ group turns, a measured coupling is an average, and can be far smaller.", "The remaining notes are on the crystal's structure and ground state.", "In a wide-gap oxide of Ti, V, Nb, Ta, Mo or W, the gap in r²SCAN+rVV10 is typically 0 to 15% below the measured edge of absorption, by our tests."], "structure": {"cell": {"a": 5.744, "c": 13.805}, "sites": [["Na", "6c", 0, 0, 0.3311], ["Ti", "3a", 0, 0, 0], ["O", "18f", -0.004, 0.2812, 0.9192], ["H", "18f", 0.0495, 0.772, 0.1476]], "relaxed_in": "r²SCAN+rVV10", "starting_structure": "a calculated one from the Open Quantum Materials Database"}, "values": {"sites": {"Na": {"Vzz_1e21_V_per_m2": 0.56, "asymmetry": 0.0, "Vzz_axis": "along c", "isotope": "23Na", "quadrupole_coupling_size_MHz": 1.4, "highest_NQR_line_MHz": 0.699}, "Ti": {"Vzz_1e21_V_per_m2": 0.22, "asymmetry": 0.0, "isotope": "49Ti", "quadrupole_coupling_size_MHz": 1.31, "highest_NQR_line_MHz": 0.282}, "O": {"Vzz_1e21_V_per_m2": 11.8, "asymmetry": 0.25, "isotope": "17O", "quadrupole_coupling_size_MHz": 7.3, "highest_NQR_line_MHz": 2.16}, "H": {"Vzz_1e21_V_per_m2": 4.26, "asymmetry": 0.04, "isotope": "2H", "quadrupole_coupling_size_MHz": 0.294, "highest_NQR_line_MHz": 0.224}}}, "ground_state": {"method": "r²SCAN+rVV10", "program": "dft", "energy_above_hull_meV_per_atom": 21, "magnetic_order": "none"}, "run_times": {"this_property": ["r²SCAN+rVV10 single point with electric field gradients (15 atoms, 7×7×7 k-mesh): 9 s on 16 vCPUs (Intel Xeon)."]}}